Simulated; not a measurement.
{"formula": "NaBaCr2F9", "space_group": "P2_1/c", "property": "relaxed structure and formation energy", "method": {"name": "r²SCAN+U (U = 1 eV on Cr)", "program": "dft", "known_error": "On oxides and halides with a U in our tests, it missed measured formation enthalpies by 0.03 eV per atom and volumes by 1% on average. Its competing phases and elements may have used any of our builds. Put on one zero, their energies agreed within 0.13 meV per atom in nine of ten, but about one magnetic run in fifty ended in another state."}, "notes": ["A learned potential took the relaxation's first steps, and DFT finished it. No distortion of lower symmetry was looked for, except any that an order of spins or orbitals brings, so the crystal may be unstable against one.", "The hull is built from a list of measured and predicted phases of these elements, in the same method. Most of those were relaxed by a learned potential and then loosely by DFT, which in a few left the potential's cell as it was.", "The energies of the metals with a U, and of O₂, F₂ and Cl₂, each have a shift that is fitted to measured formation enthalpies.", "In our tests on fluorides of Cr and Co, the method favoured the metal's higher valence by about 0.2 eV per metal atom, which bears on the energy above the hull.", "A label such as Cr1 counts that element's sites, in the structure's order.", "The formation energy is relative to bcc Na, bcc Ba, Cr's fitted energy and F₂'s fitted energy.", "Our list of phases has no other structure of this formula, so none was compared.", "In our tests on five chlorides and bromides, the gap in r²SCAN with a U was up to 1.5 eV too narrow. We have tested no fluoride, whose gap may be several eV too narrow.", "r²SCAN+U can choose the wrong magnetic order, or give one to a crystal that really has none."], "caution": "Some of these results are doubtful; see the notes after them.", "structure": {"cell": {"a": 5.397, "b": 17.342, "c": 8.946, "beta": 125.41}, "sites": [["Na", "4e", 0.0575, 0.0395, 0.307], ["Ba", "4e", 0.1595, 0.7148, 0.9333], ["Cr", "4e", 0.3097, 0.1215, 0.0904], ["Cr", "4e", 0.4939, 0.5795, 0.7285], ["F", "4e", 0.0869, 0.5754, 0.4993], ["F", "4e", 0.1089, 0.0815, 0.558], ["F", "4e", 0.1244, 0.208, 0.9379], ["F", "4e", 0.2835, 0.1649, 0.2733], ["F", "4e", 0.3011, 0.6626, 0.3005], ["F", "4e", 0.3209, 0.0671, 0.9044], ["F", "4e", 0.3294, 0.5806, 0.8634], ["F", "4e", 0.4992, 0.0322, 0.2478], ["F", "4e", 0.4912, 0.1871, 0.7808]], "relaxed_in": "r²SCAN+U (U = 1 eV on Cr)", "before_relaxation": {"source": "a measured one from the Crystallography Open Database", "space_group": "P2_1/c", "cell": {"a": 5.398, "b": 17.311, "c": 9.007, "beta": 125.67}, "sites": [["Na", "4e", 0.0714, 0.042, 0.3163], ["Ba", "4e", 0.1617, 0.7156, 0.9303], ["Cr", "4e", 0.3142, 0.1218, 0.0922], ["Cr", "4e", 0.4947, 0.58, 0.7275], ["F", "4e", 0.0854, 0.5771, 0.5042], ["F", "4e", 0.1068, 0.0821, 0.5648], ["F", "4e", 0.1326, 0.2083, 0.9422], ["F", "4e", 0.2884, 0.1645, 0.2721], ["F", "4e", 0.3001, 0.6624, 0.2984], ["F", "4e", 0.3317, 0.0701, 0.9085], ["F", "4e", 0.3461, 0.5819, 0.8686], ["F", "4e", 0.492, 0.0308, 0.2412], ["F", "4e", 0.4938, 0.1865, 0.7823]]}}, "values": {"formation_energy_eV_per_atom": -3.373, "energy_above_hull_meV_per_atom": 0, "band_gap_eV": 3.81, "gap_is_direct": false, "least_direct_gap_eV": 3.84, "density_g_per_cm3": 4.24, "volume_Å3_per_atom": 13.13, "magnetic_order": "antiferromagnetic", "kind_of_order_is_decided_in_this_method": false, "net_moment_μB_per_formula_unit": 0.0, "dimensions_of_bonding": 3, "is_polar": false, "nearest_neighbours_Å": {"Cr–F": 1.87, "Na–F": 2.22, "Ba–F": 2.7}, "neighbours": {"Na": "10 F at 2.22 to 2.97 Å [3 more F at 3.48 to 3.52 Å]", "Ba": "11 F at 2.70 to 3.41 Å [2 more F at 3.59 to 3.65 Å]", "Cr1 and Cr2": "6 F at 1.87 to 1.97 Å [CrF₆ octahedron, angles 85 to 94°]", "F1 and F6": "2 Cr at 1.94 to 1.97 Å (135 to 138° apart) and 1 Na at 2.45 to 2.59 Å", "F2 and F7": "1 Cr at 1.87 Å, 2 Na (1 at 2.22 to 2.43 and 1 at 2.82 to 2.97 Å) and 1 Ba at 2.70 to 2.75 Å", "F3": "1 Cr at 1.88 Å and 2 Ba at 2.74 Å", "F4 and F5": "1 Cr at 1.87 to 1.88 Å, 1 Na at 2.59 to 2.66 Å and 2 Ba at 2.74 to 3.05 Å", "F8": "2 Cr at 1.94 and 1.95 Å (139° apart) and 2 Na at 2.73 and 2.74 Å", "F9": "1 Cr at 1.87 Å and 3 Ba (1 at 2.72, 1 at 2.91 and 1 at 3.41 Å)"}, "shortest_distances_of_other_pairs_Å": {"Na–Cr": 3.27, "Cr–Cr": 3.62, "Ba–Cr": 3.73}, "lowest_mixture_of_other_formulas": [{"formula": "Na2Ba3Cr4F20", "space_group": "P2_1/c", "share_of_atoms": 0.744, "formation_energy_eV_per_atom": -3.472, "structure_is_from": "the Materials Project"}, {"formula": "NaCrF4", "space_group": "P2_1/c", "share_of_atoms": 0.154, "formation_energy_eV_per_atom": -3.074, "structure_is_from": "the Materials Project"}, {"formula": "CrF3", "space_group": "R-3c", "share_of_atoms": 0.103, "formation_energy_eV_per_atom": -3.044, "structure_is_from": "the Materials Project"}], "energy_above_that_mixture_meV_per_atom": -6}, "measured": ["Measured at an unlisted temperature: a = 5.398 Å, b = 17.311 Å, c = 9.007 Å and β = 125.67° (Ferey et al., Journal of Solid State Chemistry, 1985; COD 1000204). The relaxed volume is 0.2% smaller. In the measured cell, the relaxed fractional coordinates put every atom within 0.09 Å of its measured place.", "Measured: volume 13.15 Å³/atom (diffraction)."], "notes_on_the_results": {"notes": ["Through its 10 F, Na shares faces with 2 Cr, edges with 2 Na, 4 Ba and 3 Cr, and corners with 2 Na and 2 Cr. Through its 11 F, Ba shares faces with 2 Ba, edges with 4 Na, 2 Ba and 4 Cr, and corners with 2 Ba and 3 Cr. Through its 6 F, Cr1 shares a face with 1 Na, edges with 1 Na and 2 Ba, and corners with 1 Na, 2 Ba and 3 Cr (Cr–F–Cr 135 to 139°). Through its 6 F, Cr2 shares a face with 1 Na, edges with 2 Na and 2 Ba, and corners with 1 Na, 1 Ba and 3 Cr (Cr–F–Cr 135 to 139°).", "The relaxed crystal is itself among the listed phases, one from the Materials Project, and the Materials Project or the COD lists a sample in its space group.", "The magnetic order is undecided, since the lowest states are too close to rank with confidence.", "Occupations of the d shells' natural orbitals, out of 1 for each spin, with U = 1 eV on Cr: Cr1, majority 0.98 × 2, 0.97, 0.24 × 2 and minority 0.20 × 2, 0.09 × 3; Cr2, majority 0.98 × 2, 0.97, 0.24 × 2 and minority 0.20 × 2, 0.09 × 3.", "The band gap is indirect, from the zone-boundary point k = (0.5, 0, 0) to a point near k = (0.27, 0, −0.36). The least direct gap lies at a point near k = (0.25, 0, −0.19). Here k is in the reciprocal axes of the conventional cell."]}, "run_times": {"relaxation_and_ground_state": ["The learned potential PET-OMat, first guess at the structure, which DFT may not use (52 atoms): 18 s on 4 vCPUs (AMD EPYC).", "r²SCAN+U single point, 2 runs (52 atoms, spin-polarised): 34 s (12 k-points) and 5.8 min (72 k-points) on 4 vCPUs.", "r²SCAN+U single point, 57 runs: from 16 s (52 atoms, 16 k-points, light settings) to 1.8 min (52 atoms, 72 k-points, spin-polarised) on 16 vCPUs (AMD EPYC), summing to 31 min.", "r²SCAN+U relaxation (52 atoms, 12 k-points, spin-polarised, 6 steps): 1.9 min on 4 vCPUs (Intel Xeon 6975P-C).", "r²SCAN+U single point with band energies, 2 runs (52 atoms, 72 k-points, spin-polarised): 2.1 min (bands at 46 k-points) and 2.5 min (bands at 26 k-points) on 16 vCPUs (AMD EPYC).", "Together these used 10 vCPU-hours."]}}